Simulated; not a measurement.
{"formula": "La3Co2Ni4", "space_group": "C2/m", "property": "electric field gradients and quadrupole couplings", "method": {"name": "r²SCAN", "program": "our DFT code", "known_error": "In our tests on 74 crystals, none a known magnet or with a U, 83 quadrupole couplings lay typically 10% from the measured ones, but small ones can be far off, and in four salts with nearly degenerate d orbitals Fe's Mössbauer splittings were mostly 1.6 to 3 times too large."}, "notes": ["The gradients are for atoms at rest. Vzz is the tensor's principal value of largest size. A coupling is the size of eQVzz/h, for the isotope's tabulated quadrupole moment Q (Stone, IAEA, INDC(NDS)-0833, 2021). A site's number counts its element's sites in the structure's order.", "The gradients are those of the magnetic state, whose order, uneven filling of the orbitals or slight distortion can give a site a gradient or an asymmetry that the structure's symmetry forbids. Where it makes a site's atoms differ, the largest is given. An NQR line leaves out the hyperfine field of that order, which would split it.", "The remaining notes are on the crystal's structure and ground state.", "r²SCAN puts the magnetic metals Cr, Fe and Co too low in energy beside many of their compounds, so one that has been made can seem unstable, most of all where that element is among its competing phases.", "r²SCAN can give a metal moments that are too large, or that the real one lacks, and can choose the wrong order."], "caution": "Some of these results are doubtful; see the notes after them.", "values": {"sites": {"La1": {"Vzz_1e21_V_per_m2": -8.76, "asymmetry": 0.25, "isotope": "139La", "quadrupole_coupling_size_MHz": 43.7, "highest_NQR_line_MHz": 9.29}, "La2": {"Vzz_1e21_V_per_m2": -8.61, "asymmetry": 0.17, "isotope": "139La", "quadrupole_coupling_size_MHz": 42.9, "highest_NQR_line_MHz": 9.17}, "Co": {"Vzz_1e21_V_per_m2": -4.96, "asymmetry": 0.67, "Vzz_axis": "towards a neighbouring Ni", "isotope": "59Co", "quadrupole_coupling_size_MHz": 50.4, "highest_NQR_line_MHz": 10.3}, "Ni1": {"Vzz_1e21_V_per_m2": -3.38, "asymmetry": 0.75, "isotope": "61Ni", "quadrupole_coupling_size_MHz": 13.2, "highest_NQR_line_MHz": 7.21}, "Ni2": {"Vzz_1e21_V_per_m2": 0.25, "asymmetry": 0.18, "isotope": "61Ni", "quadrupole_coupling_size_MHz": 0.972, "highest_NQR_line_MHz": 0.488}}}, "structure": {"cell": {"a": 10.827, "b": 4.038, "c": 8.122, "beta": 99.58}, "sites": [["La", "2a", 0, 0, 0], ["La", "4i", 0.3334, 0, 0.3291], ["Co", "4i", 0.3924, 0, 0.716], ["Ni", "4i", 0.0583, 0, 0.3843], ["Ni", "4i", 0.2794, 0, 0.9428]], "relaxed_in": "r²SCAN", "starting_structure": "a calculated one from the Alexandria database"}, "ground_state": {"method": "r²SCAN", "program": "our DFT code", "energy_above_hull_meV_per_atom": 80, "magnetic_order": "antiferromagnetic"}, "notes_on_the_results": {"notes": ["By Löwdin's projections, Co's d orbitals hold 7.82 electrons, and dxy + dx²−y² − (dxz + dyz)/2 − dz² is −0.12, with z along the axis of Vzz. These counts move charge from anions to cations, so they compare only between sites with like neighbours, and to about 0.03 electron. A positive imbalance makes Vzz more positive, but uneven p orbitals, which aren't counted, often outweigh it.", "The gradient at Ni1 and Ni2 is less sure than the known error says. In our repeats of gradients over 0.3 × 10²¹ V/m² that passed our other checks, our DFT code's and VASP's sizes differed by over a quarter at 17 of 48 sites of Ni and 12 of 44 of Ir, against 4% of all others.", "At La1, La2, Ni1 and Ni2, a coarser mesh of k-points may change the gradient by up to a quarter, or by 0.04 × 10²¹ V/m² where it is small."]}, "run_times": {"this_property": ["Our DFT code, r²SCAN single point with electric field gradients, 2 runs (18 atoms, spin-polarised): 64 s (240 k-points) and 2.2 min (588 k-points) on 16 vCPUs (AMD EPYC).", "Our DFT code, r²SCAN single point (18 atoms, 240 k-points, spin-polarised): 81 s on 16 vCPUs (AMD EPYC).", "Together these used 74 vCPU-minutes."]}}